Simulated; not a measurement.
{"formula": "La2Pt3Ga2", "space_group": "Cmcm", "property": "plasma frequency and Fermi velocity", "method": {"name": "r²SCAN", "program": "The DFT code and BoltzTraP2 26.3.1", "known_error": "In our tests on 28 metals, its plasma frequencies missed the measured ones by 13% in the median and were mostly too high, most of all in the magnets Fe and FeSn, at 1.7 and 2.6 times the measured."}, "notes": ["BoltzTraP2 interpolated the bands from 2248 irreducible k-points. The sums over the Fermi surface are at 300 K, without spin–orbit coupling. The plasma frequency is Drude's, unscreened. All electrons are taken to have one mean free path λ, which isn't calculated. Correlations that make electrons heavier are left out."], "structure": {"cell": {"a": 4.14, "b": 19.302, "c": 7.447}, "sites": [["La", "4c", 0, 0.0619, 0.25], ["La", "4c", 0, 0.8535, 0.25], ["Pt", "4c", 0, 0.2281, 0.25], ["Pt", "8f", 0, 0.4321, 0.0339], ["Ga", "8f", 0, 0.3031, 0.5559]], "relaxed_in": "r²SCAN", "starting_structure": "a calculated one from the Alexandria database"}, "values": {"plasma_frequency_eV": 3.05, "rms_fermi_velocity_1e5_m_per_s": 4.23, "resistivity_times_mean_free_path_1e-16_ohm_m2": 24.6, "lowest_plasma_frequency_eV": 2.39, "highest_plasma_frequency_eV": 3.68, "resistivity_times_mean_free_path_along_best_axis_1e-16_ohm_m2": 17.9, "resistivity_times_mean_free_path_along_worst_axis_1e-16_ohm_m2": 35.8}, "ground_state": {"method": "r²SCAN", "program": "dft", "energy_above_hull_meV_per_atom": 0, "magnetic_order": "none"}, "notes_on_the_results": {"notes": ["The plasma frequency is 3.68 eV along a, 2.93 along c and 2.39 along b, with a root mean square of 3.05. On their own k-mesh, these sums have 0.42 states per eV and atom at the Fermi level.", "The resistivity times λ is 17.9 × 10⁻¹⁶ Ω m² along a, 26.1 along c and 35.8 along b, with a harmonic mean of 24.6."]}, "run_times": {"this_property": ["r²SCAN single point with band energies, 11 runs (14 atoms, 144 k-points): from 17 s (bands at 62 k-points) to 52 s (bands at 749 k-points) on 16 vCPUs (AMD EPYC), summing to 6.8 min.", "BoltzTraP2, band interpolation and Boltzmann transport, 5 runs (14 atoms, 8 bands): from 3 s (62 irreducible k-points) to 30 s (2,248 irreducible k-points) on 4 vCPUs (AMD EPYC), summing to 51 s.", "Together these used 1.9 vCPU-hours."]}}